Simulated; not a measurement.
{"formula": "Ca2Sn2Bi3", "space_group": "C2/m", "property": "orbital make-up of the electronic states", "method": {"name": "r²SCAN+rVV10, with Löwdin's projections of the states", "program": "our DFT code", "known_error": "In our tests on 61 crystals, our DFT code and VASP agreed within 0.05 eV on a centre and 1 point on a share nine times in ten, but another choice of orbitals often changes a share by 10 to 60% of itself, and typically moves a centre by 0.1 eV, or by 0.3 for an early metal's d and 0.7 for a metal's p."}, "notes": ["Our DFT code projects the states on free atoms' orbitals, made orthogonal by Löwdin's method, and our own script averages over energy, so counts and shares are approximate.", "A shell's centre is the mean energy of the middle 80% of its filled states, over all its element's atoms, and its marks are the means around their 10% and 90% points. Its count includes its share of the bonds, so a formally empty shell has one too.", "Energies are from the Fermi level, and states are counted down to −17 eV. A shell may have gaps between its marks, so its centre is a mean and needn't be a level. Weight in a distant band can pull a mark far out, and the centre too.", "Densities of states are of both spins, and are converged to about 5%, except beside narrow peaks and in dips. Those at the Fermi level are averaged over about 0.1 eV, so beside a steep edge they take in its tail.", "The rest of the states lies in shells that aren't named, such as most elements' outer s, or in no orbital, as between the atoms. Most metals' empty p shells aren't projected on, so their neighbours' counts and shares take in part of that weight.", "The empty d shell of Ca is projected on for the shares, and not for the counts.", "The d shell of Ca is wide enough to take in part of the neighbours' states, so its weight at the Fermi level can be too high.", "These states are calculated without spin–orbit coupling, which would split Bi 6p and Sn 5p."], "values": {"filled_shells": {"Sn 5s": {"electrons_per_atom": 1.6, "centre_eV": -7.05, "lower_mark_eV": -9.7, "upper_mark_eV": -2.9}, "Sn 5p": {"electrons_per_atom": 2.7, "centre_eV": -2.62, "lower_mark_eV": null, "upper_mark_eV": -0.8}, "Bi 6s": {"electrons_per_atom": 1.8, "centre_eV": -10.83, "lower_mark_eV": -12.1, "upper_mark_eV": -7.1}, "Bi 6p": {"electrons_per_atom": 3.7, "centre_eV": -2.3, "lower_mark_eV": -5.0, "upper_mark_eV": -0.7}}, "states_at_the_fermi_level_per_eV_per_atom": 0.24, "mean_states_per_eV_per_atom_in_ranges_from_the_fermi_level": {"−1.5 to 0 eV": 0.53, "−0.3 to 0 eV": 0.28, "0 to 0.3 eV": 0.24, "0 to 1.5 eV": 0.39}, "shares_at_the_fermi_level_percent": {"Bi 6p": 46, "Sn 5p": 30, "Ca 3d": 13, "Sn 5s": 3, "Bi 6s": 3, "the rest": 5}, "states_at_the_fermi_level_per_eV_per_atom_of_its_element": {"Ca 3d": 0.11, "Sn 5s": 0.029, "Sn 5p": 0.25, "Bi 6s": 0.019, "Bi 6p": 0.26}}, "structure": {"cell": {"a": 12.053, "b": 4.439, "c": 9.923, "beta": 121.68}, "sites": [["Ca", "4i", 0.2657, 0, 0.8039], ["Sn", "4i", 0.3181, 0, 0.4817], ["Bi", "2a", 0, 0, 0], ["Bi", "4i", 0.4447, 0, 0.2057]], "relaxed_in": "r²SCAN+rVV10", "starting_structure": "a calculated one from the Alexandria database"}, "ground_state": {"method": "r²SCAN+rVV10", "program": "our DFT code", "energy_above_hull_meV_per_atom": 77, "magnetic_order": "none"}, "notes_on_the_results": {"notes": ["Part of Sn 5p lies far down, among the s bands, which pull its lower mark down to −7.3 eV, so that isn't given as a value.", "Within 1.5 eV of the Fermi level the density of states, per eV and atom and averaged over about 0.1 eV, is highest (0.80) at +1.25 eV. Within 1.5 eV of the Fermi level it is lowest (0.16) at +0.65 eV."]}, "run_times": {"this_property": ["Our DFT code, r²SCAN+rVV10 single point with density of states, 2 runs (7 atoms, 9×9×9 k-mesh, 16×16×16 k-mesh for the density of states): 56 to 69 s each on 16 vCPUs (AMD EPYC).", "Of these, the runs added for the analysis of the shells (methods run: r²SCAN+rVV10) used 18 vCPU-minutes.", "Of these, the runs added for the analysis of the Fermi level (methods run: r²SCAN+rVV10) used 15 vCPU-minutes.", "A calculation may also rest on runs that weren't added for it."]}}